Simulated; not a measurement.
{"fragment": "HCOOH", "formula": "CH2O2", "covered_by": "(EtCp)*, 3 in the cell, or 1.8 a nm²", "abbreviations": {"EtCp": "ethylcyclopentadienyl, C7H9"}, "face": "Ru(10-15)", "about": "Part of a network of reactions for the thermal atomic layer deposition of Ru on itself. The slab was cut from the crystal at rev-vdW-DF2's lattice (a = 2.711, c = 4.276 Å), and is 7.2 Å thick, with its lowest 50% of atoms held. It has narrow (0001) terraces, between steps of both close-packed sorts. In rev-vdW-DF2's tests of this slab with Cl, CO and an adatom, a finer k-mesh than the energies' moved an energy of adsorption by up to 0.01 eV (0.6%), a wider cell (where the site was the same) by 0.01 eV (0.6%), and more held layers by 0.13 eV (7.0%), where the percentages are of those energies' mean size.", "method": "Plane-wave PAW DFT in our DFT code. rev-vdW-DF2 made the structures and vibrations, from starts that learned potentials proposed, and r²SCAN+rVV10, optB88-vdW and RPBE are single points on those structures. optB88-vdW is close kin to rev-vdW-DF2, so their agreement shows little. RPBE has no dispersion, so it binds large fragments too weakly, to the slab and to each other. A star marks what is adsorbed. Energies are electronic, with no zero-point energy unless they say so. PET-MAD ran with D3 dispersion. The slab is Ru100, with its lowest 50 atoms held, in a cell of 1.69 nm² by 25 Å, with a dipole correction. Its k-mesh is 2×2 shifted for structures and 2×2 shifted for energies, which are extrapolated from a Gaussian smearing of 0.2 eV. Each energy had a search for lower electronic states. rev-vdW-DF2's also tested for a magnet, and the other methods have spin only where it found one. In a bond or a structure the slab's atoms are marked (s) and the layer's (l), and z is from the slab's highest atom under the layer alone. Atoms count as bonded within 1.22 times the sum of their covalent radii plus 0.1 Å, and hollows of different stacking aren't told apart. Wavenumbers are with the slab held still, so by the reduced mass the stretch of a bond to one of its atoms is too low, by up to about half where that atom is much the lighter. The layer is held still too, so the stretch of a heavy atom's bond to one of its light atoms can be several times too low. The layer's copies are spectators, and whatever the equation names is added to them. Every structure has that same count, which stay whole on the slab but are arranged anew, and its energy is taken against the layer alone, as its own search arranged it, which needn't be the lowest way. What is added can squeeze the spectators into the rest of a small cell, which can cost more than on a wide face at this coverage. Only a metal atom that is added, bare or in a complex, may bond to spectators, and not if one of its ligands is their like. Any other bond to one counts as another species, and so as another step. Whether such a layer would form, or last at a process's temperature, isn't tested here.", "the_layer_alone_in_rev-vdW-DF2": {"copies_by_their_bonds": {"C to 1 Ru (×4)": 2, "C to 1 Ru (×5)": 1}}, "known_errors": ["Against 9 binding energies of H, O and small molecules on Ru, Rh and Ir, derived from measurements, the mean absolute error was 0.33 eV (29% of the mean size) in rev-vdW-DF2, 0.49 (43%) in r²SCAN+rVV10, 0.33 (29%) in optB88-vdW and 0.29 (25%) in RPBE. In rev-vdW-DF2, all of them were too strong. RPBE's error is mostly that of NH₃ and two alkanes, which it binds too weakly or not at all. In rev-vdW-DF2, 7 differences between them of over 0.2 eV (0.61 on average) were 25% off, and 100% had the right sign. So rev-vdW-DF2 missed our pass mark (0.2 eV and 25%, with differences under 50% off and 85% right in sign). Trends between faces are barely tested. No measured case had a halogen, a precursor or a large ligand, or was on Mo or a compound.", "That check is of clean faces. Among spectators only two values were checked, water's binding among O on Ru and CO's barrier to burning among O on Rh (with 0.44 of a layer, against the measured 0.5), and the mean absolute error was 0.18 eV (20% of the mean size) in rev-vdW-DF2, 0.33 (37%) in r²SCAN+rVV10, 0.18 (21%) in optB88-vdW and 0.27 (30%) in RPBE. These are too few for a pass.", "A lower arrangement may exist. A fragment that is no step's reactant has seldom had such a start.", "Of 161 random states and tops on covered faces, a search twice as long from another seed found one lower by over 0.1 eV for 29 (18%), by 1.12 eV at most, and only a higher one for 25. It found one for 1 of the 2 that had none.", "In 14 random cases with no spin in the narrower cells, VASP's r²SCAN+rVV10 gave the saddles' heights over their two ends within 0.008 eV of this program's on average (1.0% of their mean size), and 0.04 eV at worst."], "search": "The learned potential PET-MAD relaxed 66 starts, and then 32 changes to the lowest. Some were set aside, as it broke up (5 starts). Another learned potential relaxed the lowest again. DFT relaxed 4 of the proposed structures.", "reaction": "HCOOH(g) → HCOOH*", "its_energy_eV": {"covered": {"rev-vdW-DF2": -1.32, "r²SCAN+rVV10": -1.55, "optB88-vdW": -1.33, "RPBE": -0.35, "range": "1.20 eV, 105% of their mean size (0.23 eV without RPBE)", "signs": "agree"}, "clean": {"rev-vdW-DF2": -1.31, "r²SCAN+rVV10": -1.6, "optB88-vdW": -1.29, "RPBE": -0.52}}, "rise_from_the_clean_face_eV": {"rev-vdW-DF2": -0.01, "r²SCAN+rVV10": 0.04, "optB88-vdW": -0.05, "RPBE": 0.17, "range": "0.22 eV, of values near zero (0.09 eV without RPBE)", "signs": "differ"}, "in_rev-vdW-DF2": {"bonded": "O to 1 Ru (×2); C to 1 Ru", "bonded_on_the_clean_face": "O to 1 Ru (×2); C to 1 Ru", "bonds_to_the_slab_Å": {"O1–Ru(s)": [2.01], "C2–Ru(s)": [2.12], "O4–Ru(s)": [2.37]}, "own_bonds_Å": {"O1–C2": 1.33, "C2–H3": 1.1, "C2–O4": 1.44, "O4–H5": 0.99}, "bader_charge_e": -0.57, "bader_charges_e": {"O1": -1.06, "C2": 0.91, "H3": 0.06, "O4": -1.02, "H5": 0.55}, "work_function_eV": {"the_layer_alone": 3.8, "with_it": 3.89}, "wavenumbers_cm-1": "73 110 129 181 383 432 470 581 799 978 1089 1210 1309 2928 3367", "to_the_nearest_spectators_Å": ["H3–H(l) 2.39", "O1–H(l) 2.74", "O1–H(l) 2.76"], "structure_Å": "O1 0.00 0.00 1.97; C2 0.72 -1.12 1.91; H3 1.56 -1.20 2.63; O4 -0.01 -2.36 1.98; H5 -0.85 -2.22 1.47; Ru(s) -0.07 0.46 0.01; Ru(s) 1.32 -1.95 0.06; H(l) 2.71 0.89 2.81; H(l) -2.70 -0.44 1.76; H(l) -0.09 2.73 2.37"}, "notes": ["Some of the clean face's values are from a cell of another width."], "doubts": ["Some of these results are doubtful; see the notes after them."], "notes_on_the_results": {"doubts": ["In rev-vdW-DF2 1 of 4 starts of HCOOH* didn't stay as they were. The lowest of those became COOH* + H*, 0.04 eV below the given state, which may be short-lived.", "In rev-vdW-DF2 1 of 5 starts of HCOOH* on the clean face didn't stay as they were. The lowest of those became COOH* + H*, 0.36 eV below the given state, which may be short-lived."]}, "run_times": ["a search for a fragment's layers with the learned potential PET-MAD (260 atoms): 8,901 s on 16 vCPUs (AMD EPYC).", "anneals by molecular dynamics, and relaxations with a learned potential, and not DFT (148 atoms): 145 s on one shared H100.", "relaxations with a learned potential, and not DFT, 2 runs (148 to 153 atoms): 2 s each on one shared H100.", "rev-vdW-DF2 relaxation of a slab in our DFT code, 8 runs (148 to 153 atoms): 426 to 1,036 s each on 16 vCPUs (AMD EPYC, Intel Xeon).", "rev-vdW-DF2 single point on a slab in our DFT code, with a search for lower electronic states, 4 runs (148 to 153 atoms): 83 to 1,580 s each on 16 vCPUs (AMD EPYC, Intel Xeon).", "a search for a fragment's poses with the learned potential PET-MAD (105 atoms): 786 s on 16 vCPUs (AMD EPYC).", "a search for a fragment's poses among spectators with the learned potential PET-MAD (153 atoms): 715 s on 16 vCPUs (Intel Xeon).", "r²SCAN+rVV10 single point on a slab in our DFT code, with a search for lower electronic states, 2 runs (148 to 153 atoms): 333 to 371 s each on 16 vCPUs (AMD EPYC).", "optB88-vdW single point on a slab in our DFT code, with a search for lower electronic states, 2 runs (148 to 153 atoms): 93 to 184 s each on 16 vCPUs (AMD EPYC, Intel Xeon).", "RPBE single point on a slab in our DFT code, with a search for lower electronic states, 2 runs (148 to 153 atoms): 255 to 281 s each on 16 vCPUs (Intel Xeon).", "rev-vdW-DF2 force constants of an adsorbate by finite differences in our DFT code (153 atoms): 1,156 s on 16 vCPUs (AMD EPYC)."]}